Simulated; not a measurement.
{"fragment": "H2", "formula": "H2", "covered_by": "CO*, 8 in the cell, or 7.1 a nm²", "face": "Mo(110)", "about": "Part of a network of reactions for the thermal atomic layer deposition of Mo on itself. The slab was cut from the crystal at rev-vdW-DF2's lattice (a = 3.149 Å), and is 6.7 Å thick, with its lowest 50% of atoms held. In rev-vdW-DF2's tests of this slab with Cl, CO and an adatom, a finer k-mesh than the energies' moved an energy of adsorption by up to 0.03 eV (1.5%), a wider cell (where the site was the same) by 0.02 eV (0.8%), and more held layers by 0.02 eV (0.9%), where the percentages are of those energies' mean size. ", "method": "Plane-wave PAW DFT in our DFT code. rev-vdW-DF2 made the structures and vibrations, from starts that learned potentials proposed, and r²SCAN+rVV10, optB88-vdW and RPBE are single points on those structures. optB88-vdW is close kin to rev-vdW-DF2, so their agreement shows little. RPBE has no dispersion, so it binds large fragments too weakly, to the slab and to each other. A star marks what is adsorbed. Energies are electronic, with no zero-point energy unless they say so. PET-MAD ran with D3 dispersion. The slab is Mo64, with its lowest 32 atoms held, in a cell of 1.12 nm² by 22.5 Å, with a dipole correction. Its k-mesh is 2×2 shifted for structures and 3×3 for energies, which are extrapolated from a Gaussian smearing of 0.2 eV. Each energy had a search for lower electronic states. rev-vdW-DF2's also tested for a magnet, and the other methods have spin only where it found one. In a bond or a structure the slab's atoms are marked (s) and the layer's (l), and z is from the slab's highest atom under the layer alone. Atoms count as bonded within 1.22 times the sum of their covalent radii plus 0.1 Å, and hollows of different stacking aren't told apart. Wavenumbers are with the slab held still, so by the reduced mass the stretch of a bond to one of its atoms is too low, by up to about half where that atom is much the lighter. The layer is held still too, so the stretch of a heavy atom's bond to one of its light atoms can be several times too low. The layer's copies are spectators, and whatever the equation names is added to them. Every structure has that same count, which stay whole on the slab but are arranged anew, and its energy is taken against the layer alone, as its own search arranged it, which needn't be the lowest way. What is added can squeeze the spectators into the rest of a small cell, which can cost more than on a wide face at this coverage. Only a metal atom that is added, bare or in a complex, may bond to spectators, and not if one of its ligands is their like. Any other bond to one counts as another species, and so as another step. Whether such a layer would form, or last at a process's temperature, isn't tested here.", "the_layer_alone_in_rev-vdW-DF2": {"copies_by_their_bonds": {"C to 3 Mo": 8}}, "known_errors": ["Against 9 binding energies of H, O and small molecules on Ru, Rh and Ir, derived from measurements, the mean absolute error was 0.33 eV (29% of the mean size) in rev-vdW-DF2, 0.49 (43%) in r²SCAN+rVV10, 0.33 (29%) in optB88-vdW and 0.29 (25%) in RPBE. In rev-vdW-DF2, all of them were too strong. RPBE's error is mostly that of NH₃ and two alkanes, which it binds too weakly or not at all. In rev-vdW-DF2, 7 differences between them of over 0.2 eV (0.61 on average) were 25% off, and 100% had the right sign. So rev-vdW-DF2 missed our pass mark (0.2 eV and 25%, with differences under 50% off and 85% right in sign). Trends between faces are barely tested. No measured case had a halogen, a precursor or a large ligand, or was on Mo or a compound.", "That check is of clean faces. Among spectators only two values were checked, water's binding among O on Ru and CO's barrier to burning among O on Rh (with 0.44 of a layer, against the measured 0.5), and the mean absolute error was 0.18 eV (20% of the mean size) in rev-vdW-DF2, 0.33 (37%) in r²SCAN+rVV10, 0.18 (21%) in optB88-vdW and 0.27 (30%) in RPBE. These are too few for a pass.", "A lower arrangement may exist. A fragment that is no step's reactant has seldom had such a start.", "Of 161 random states and tops on covered faces, a search twice as long from another seed found one lower by over 0.1 eV for 29 (18%), by 1.12 eV at most, and only a higher one for 25. It found one for 1 of the 2 that had none.", "In 14 random cases with no spin in the narrower cells, VASP's r²SCAN+rVV10 gave the saddles' heights over their two ends within 0.008 eV of this program's on average (1.0% of their mean size), and 0.04 eV at worst."], "search": "The learned potential PET-MAD relaxed 56 starts, and then 48 changes to the lowest. The starts brought the free molecule down onto the layer or into a hole in it, or took its poses from the clean face, so a lower form may lie behind a barrier. Another learned potential relaxed the lowest again. DFT relaxed 6 of the proposed structures.", "reaction": "H2(g) → H2*", "its_energy_eV": {"covered": {"rev-vdW-DF2": -0.23, "r²SCAN+rVV10": -0.33, "optB88-vdW": -0.3, "RPBE": -0.07, "range": "0.26 eV, 112% of their mean size (0.10 eV without RPBE)", "signs": "agree"}, "clean": {"rev-vdW-DF2": -0.4, "r²SCAN+rVV10": -0.49, "optB88-vdW": -0.35, "RPBE": -0.21}}, "rise_from_the_clean_face_eV": {"rev-vdW-DF2": 0.17, "r²SCAN+rVV10": 0.17, "optB88-vdW": 0.05, "RPBE": 0.13, "range": "0.12 eV, 92% of their mean size (0.12 eV without RPBE)", "signs": "agree"}, "entrance": "PET-MAD pressed the molecule through the layer onto the slab and lifted it off in several ways, and DFT relaxed only the highest point of the lowest one or two, with the height of its centre held and springs that keep its bonds from stretching far, which can raise it. A point whose layer then moved by over 0.8 Å is passed over, so the easiest way in may be lower. It lay 3.3 Å from the slab, and at 0.06 eV against the free molecule in rev-vdW-DF2. So no clear barrier over the gas was seen, but the potential may hide one further in. The layer moved by up to 0.8 Å in that relaxation, so a point further in may lie higher.", "in_rev-vdW-DF2": {"bonded": "H to 1 Mo (×2)", "bonded_on_the_clean_face": "H to 1 Mo (×2)", "bonds_to_the_slab_Å": {"H1–Mo(s)": [1.94], "H2–Mo(s)": [1.93]}, "own_bonds_Å": {"H1–H2": 0.85}, "bader_charge_e": -0.09, "bader_charges_e": {"H1": -0.04, "H2": -0.05}, "work_function_eV": {"the_layer_alone": 6.35, "with_it": 6.1}, "wavenumbers_cm-1": "252 344 394 824 1427 2821", "to_the_nearest_spectators_Å": ["H1–C(l) 3.03", "H1–C(l) 3.06", "H2–C(l) 3.23"], "structure_Å": "H1 0.00 0.00 1.75; H2 -0.83 0.17 1.80; Mo(s) -0.54 0.10 -0.11; C(l) 3.01 -0.32 1.77; C(l) 0.35 3.04 1.67; C(l) -1.35 -3.02 1.66"}, "doubts": ["Some of these results are doubtful; see the notes after them."], "notes_on_the_results": {"doubts": ["On PET-MAD 17 of 40 starts of H2* on the clean face broke up, so it may split as it lands. Its state is only the lowest that stayed whole."]}, "run_times": ["a search for a fragment's layers with the learned potential PET-MAD (104 atoms): 2,762 s on 16 vCPUs (AMD EPYC).", "anneals by molecular dynamics, and relaxations with a learned potential, and not DFT (80 atoms): 121 s on one shared H100.", "relaxations with a learned potential, and not DFT, 2 runs (80 to 82 atoms): 1 to 2 s each on one shared H100.", "rev-vdW-DF2 relaxation of a slab in our DFT code, 10 runs (80 to 82 atoms): 62 to 421 s each on 16 vCPUs (AMD EPYC, Intel Xeon).", "rev-vdW-DF2 single point on a slab in our DFT code, with a search for lower electronic states, 4 runs (80 to 82 atoms): 67 to 881 s each on 16 vCPUs (AMD EPYC, Intel Xeon).", "a search for a fragment's poses with the learned potential PET-MAD (66 atoms): 113 s on 16 vCPUs (AMD EPYC).", "a search for a fragment's poses among spectators with the learned potential PET-MAD (82 atoms): 350 s on 16 vCPUs (AMD EPYC).", "r²SCAN+rVV10 single point on a slab in our DFT code, with a search for lower electronic states, 3 runs (80 to 82 atoms): 118 to 512 s each on 16 vCPUs (AMD EPYC, Intel Xeon).", "optB88-vdW single point on a slab in our DFT code, with a search for lower electronic states, 3 runs (80 to 82 atoms): 43 to 167 s each on 16 vCPUs (AMD EPYC, Intel Xeon).", "RPBE single point on a slab in our DFT code, with a search for lower electronic states, 3 runs (80 to 82 atoms): 37 to 90 s each on 16 vCPUs (AMD EPYC, Intel Xeon).", "rev-vdW-DF2 force constants of an adsorbate by finite differences in our DFT code (82 atoms): 224 s on 16 vCPUs (AMD EPYC).", "rev-vdW-DF2 relaxation with a molecule's height held in our DFT code, with the learned potential PET-MAD choosing the steps, 2 runs (82 atoms): 200 to 210 s each on 16 vCPUs (Intel Xeon)."]}